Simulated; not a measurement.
{"formula": "LaCr2C2", "space_group": "Fddd", "property": "relaxed structure and formation energy", "method": {"name": "r²SCAN", "program": "dft", "known_error": "On magnetic metals in our tests, it missed measured formation enthalpies by 0.08 eV per atom and volumes by 2% on average. Its competing phases and elements may have used any of our builds. Put on one zero, their energies agreed within 0.13 meV per atom in nine of ten, but about one magnetic run in fifty ended in another state."}, "notes": ["A learned potential took the relaxation's first steps, and DFT finished it. No distortion of lower symmetry was looked for, except any that an order of spins or orbitals brings, so the crystal may be unstable against one.", "The hull is built from a list of measured and predicted phases of these elements, in the same method. Most of those were relaxed by a learned potential and then loosely by DFT, which in a few left the potential's cell as it was.", "In our tests the cohesive energies of 22 transition metals missed by 0.4 eV per atom on average, and a compound carries its elements' errors in proportion.", "The states at the Fermi level are averaged over about 0.1 eV.", "Our list of phases has no other structure of this formula, so none was compared.", "r²SCAN puts the magnetic metals Cr, Fe and Co too low in energy beside many of their compounds, so one that has been made can seem unstable, most of all where that element is among its competing phases. In our tests, the formation energies of CoSb, Co₂P, Zr₂Co, HfCo₂, FeGe, FeSi and Cr₃Si lay about 0.1 to 0.2 eV per atom above measured ones, but those of Pt's alloys with Cr or Fe (CrPt₃, FePt, FePt₃ and Fe₃Pt) lay about as far below.", "r²SCAN can give a metal moments that are too large, or that the real one lacks, and can choose the wrong order."], "values": {"formation_energy_eV_per_atom": -0.113, "energy_above_hull_meV_per_atom": 94, "cohesive_energy_eV_per_atom": 5.34, "band_gap_eV": 0.0, "states_at_fermi_level_per_eV_per_atom": 0.41, "unenhanced_sommerfeld_coefficient_mJ_per_K2_per_mol_of_atoms": 0.97, "density_g_per_cm3": 6.68, "volume_Å3_per_atom": 13.28, "magnetic_order": "antiferromagnetic", "kind_of_order_is_decided_in_this_method": true, "net_moment_μB_per_formula_unit": 0.0, "dimensions_of_bonding": 3, "is_polar": false, "nearest_neighbours_Å": {"Cr–C": 2.01, "La–C": 2.75}, "neighbours": {"La": "6 C (2 at 2.75 and 4 at 2.86 Å), 10 Cr (4 at 2.95, 2 at 3.38 and 4 at 3.46 Å) and 4 La at 3.59 Å [4 more C at 3.65 Å]", "Cr": "4 C (2 at 2.01 and 2 at 2.11 Å), 3 Cr (1 at 2.47 and 2 at 2.76 Å) and 5 La (2 at 2.95, 1 at 3.38 and 2 at 3.46 Å) [CrC₄ tetrahedron, angles 96 to 122°]", "C": "4 Cr (2 at 2.01 and 2 at 2.11 Å) and 3 La (1 at 2.75 and 2 at 2.86 Å)"}, "lowest_mixture_of_other_formulas": [{"formula": "La3Cr2C6", "space_group": "P6_3/m", "share_of_atoms": 0.733, "formation_energy_eV_per_atom": -0.283, "structure_is_by_analogy": true}, {"formula": "Cr", "share_of_atoms": 0.267}], "energy_above_that_mixture_meV_per_atom": 94}, "structure": {"origin_choice": 2, "cell": {"a": 6.459, "b": 8.906, "c": 9.234}, "sites": [["La", "8a", 0.125, 0.125, 0.125], ["Cr", "16g", 0.125, 0.125, 0.4913], ["C", "16f", 0.125, 0.4335, 0.125]], "relaxed_in": "r²SCAN", "before_relaxation": {"source": "a calculated one from the Alexandria database", "space_group": "Fddd", "origin_choice": 2, "cell": {"a": 6.488, "b": 8.747, "c": 9.156}, "sites": [["La", "8a", 0.125, 0.125, 0.125], ["Cr", "16g", 0.125, 0.125, 0.4899], ["C", "16f", 0.125, 0.4355, 0.125]]}}, "notes_on_the_results": {"notes": ["Through its 6 C, La shares edges with 4 La and 6 Cr, and corners with 4 La (La–C–La 159°) and 12 Cr. Through its 4 C, Cr shares edges with 3 La and 3 Cr, and corners with 6 La and 6 Cr (Cr–C–Cr 122 to 150°).", "The formation energy is relative to double hcp La, antiferromagnetic bcc Cr and graphite."]}, "run_times": {"relaxation_and_ground_state": ["The learned potential PET-OMat, first guess at the structure, which DFT may not use (10 atoms): 5 s on 4 vCPUs (AMD EPYC).", "r²SCAN single point, 9 runs (10 atoms): from 15 s (7×7×7 k-mesh, light settings) to 40 s (7×7×7 k-mesh, spin-polarised, light settings) on 4 vCPUs (Intel Xeon), summing to 4.4 min.", "r²SCAN single point, 12 runs (spin-polarised): from 11 s (10 atoms, 288 k-points, light settings) to 28 s (20 atoms, 180 k-points, light settings) on 16 vCPUs (Intel Xeon), summing to 4.4 min.", "r²SCAN relaxation, 3 runs (10 atoms, 288 k-points, spin-polarised): from 19 s (7 steps) to 39 s (6 steps) on 16 vCPUs (Intel Xeon), summing to 88 s.", "r²SCAN single point with band energies (10 atoms, 9×9×9 k-mesh, bands at 280 k-points, spin-polarised): 56 s on 16 vCPUs (Intel Xeon).", "Together these used 2.1 vCPU-hours."]}}